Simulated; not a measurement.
{"formula": "Nb2O5", "space_group": "C2", "property": "Raman spectrum", "method": {"name": "harmonic modes at Γ, from force constants, Born charges and Raman tensors by perturbation theory in r²SCAN, with Placzek's formula for a powder's areas at 532 nm and 300 K, off resonance", "program": "The DFT code, with our own scripts for the modes, their symmetries and their areas", "known_error": "In our tests on 40 insulators, half of 110 measured Raman lines were met within 1.4%, and nine in ten within 7%; the line of largest area was the one that is measured strongest in 8 of 10 crystals (whose spectra we took from memory), and no efficiency was set against a measured one."}, "notes": ["Strongest means of largest area. Widths aren't calculated, and a narrow line may stand taller.", "A mode whose frequency is imaginary or zero has no Raman strength.", "Only a few kinds of bond are examined in naming a mode's motion, so it may also stretch others.", "A negative frequency is an imaginary one.", "Wavevectors q are in the reciprocal axes of the conventional cell.", "The remaining notes are on the crystal's structure and ground state.", "The gap in r²SCAN is typically 20 to 30% too narrow, by our tests."], "caution": "Some of these results are doubtful; see the notes after them.", "values": {"lines_allowed_by_symmetry": 18, "strongest_line_cm-1": 407, "strongest_line_percent_of_area": 22, "strongest_line_efficiency_1e-9_per_cm_per_sr": 420, "total_efficiency_1e-9_per_cm_per_sr": 1900, "lines": [{"frequency_cm-1": -17, "symmetry": "B", "area_percent_of_strongest": null, "kinetic_energy_and_motion": "O 71%, Nb 29%"}, {"frequency_cm-1": 156, "symmetry": "A", "area_percent_of_strongest": 37, "kinetic_energy_and_motion": "Nb 95%"}, {"frequency_cm-1": 199, "symmetry": "B", "area_percent_of_strongest": 11, "kinetic_energy_and_motion": "O 90%"}, {"frequency_cm-1": 262, "symmetry": "B", "area_percent_of_strongest": 11, "kinetic_energy_and_motion": "Nb 56%, O 44%"}, {"frequency_cm-1": 272, "symmetry": "A", "area_percent_of_strongest": 16, "kinetic_energy_and_motion": "O 90%"}, {"frequency_cm-1": 336, "symmetry": "B", "area_percent_of_strongest": 17, "kinetic_energy_and_motion": "O 86%"}, {"frequency_cm-1": 348, "symmetry": "A", "area_percent_of_strongest": 27, "kinetic_energy_and_motion": "Nb 74%, O 26%"}, {"frequency_cm-1": 407, "symmetry": "A", "area_percent_of_strongest": 100, "kinetic_energy_and_motion": "O 85%"}, {"frequency_cm-1": 409, "symmetry": "B", "area_percent_of_strongest": 37, "kinetic_energy_and_motion": "O 67%, Nb 33%; stretches Nb–O"}, {"frequency_cm-1": 456, "symmetry": "A", "area_percent_of_strongest": 31, "kinetic_energy_and_motion": "O 90%"}, {"frequency_cm-1": 479, "symmetry": "B", "area_percent_of_strongest": 4, "kinetic_energy_and_motion": "O 97%; stretches Nb–O"}, {"frequency_cm-1": 520, "symmetry": "A", "area_percent_of_strongest": 9, "kinetic_energy_and_motion": "O 94%; stretches Nb–O"}, {"frequency_cm-1": 523, "symmetry": "A", "area_percent_of_strongest": 14, "kinetic_energy_and_motion": "O 90%; stretches Nb–O"}, {"frequency_cm-1": 568, "symmetry": "B", "area_percent_of_strongest": 3, "kinetic_energy_and_motion": "O 89%; stretches Nb–O"}, {"frequency_cm-1": 671, "symmetry": "B", "area_percent_of_strongest": 13, "kinetic_energy_and_motion": "O 98%; stretches Nb–O"}, {"frequency_cm-1": 696, "symmetry": "A", "area_percent_of_strongest": 29, "kinetic_energy_and_motion": "O 98%; stretches Nb–O"}, {"frequency_cm-1": 742, "symmetry": "A", "area_percent_of_strongest": 84, "kinetic_energy_and_motion": "O 92%; stretches Nb–O"}, {"frequency_cm-1": 759, "symmetry": "B", "area_percent_of_strongest": 6, "kinetic_energy_and_motion": "O 98%; stretches Nb–O"}], "optical_modes_by_where_symmetry_allows_them": {"Raman and infrared": "9A + 9B"}, "mean_electronic_permittivity": 6.25}, "structure": {"cell": {"a": 6.089, "b": 5.152, "c": 5.763, "beta": 118.44}, "sites": [["Nb", "4c", 0.1908, 0, 0.7944], ["O", "2a", 0, 0.2421, 0], ["O", "4c", 0.0765, 0.6739, 0.8529], ["O", "4c", 0.1758, 0.0224, 0.4633]], "relaxed_in": "r²SCAN", "starting_structure": "a calculated one from the Materials Project"}, "ground_state": {"method": "r²SCAN", "program": "dft", "energy_above_hull_meV_per_atom": 354, "magnetic_order": "none"}, "notes_on_the_results": {"notes": ["The line at 742 cm⁻¹ is 84% as strong as the strongest, so a small error could make them change places.", "In the vibration at 407 cm⁻¹, with the largest move of an atom taken as 0.1 Å, the first-order changes of length include −0.03 to +0.06 Å for Nb–O (1.87 to 2.14 Å long, and changing most at 1.91).", "For the three strongest lines, the sites with at least 15% of the kinetic energy are: O2 (72%) in the A line at 407 cm⁻¹; O3 (84%) in the A line at 742 cm⁻¹; Nb (95%) in the A line at 156 cm⁻¹. An element's sites are numbered in the structure's order.", "With a least direct gap of only 2.91 eV in r²SCAN, the Raman strengths are rough, and in our test a gap of 1.2 eV gave ZnO the wrong strongest line. They grow fast as a gap narrows, so any error in the gap shows in them, and a laser of 2.33 eV that is near the real gap, or above it, gives other strengths, by resonance.", "The lowest frequency is too near zero to tell whether the crystal would distort, since for such a vibration a real one under 35 cm⁻¹ can't be told from an imaginary one.", "Polar modes are given at their transverse frequencies, with only the Raman area that is scattered within about 15 cm⁻¹ of those. Their longitudinal and oblique waves scatter at other frequencies, up to 834 cm⁻¹, and are left out of the lines, the total and the shares.", "Its harmonic spectrum, by frozen waves, has a mode of 149i cm⁻¹ at the zone-boundary point q = (1, 0, 0), so the crystal may distort at 0 K, and all of this is for the undistorted structure.", "The remaining notes are on the crystal's structure and ground state.", "The crystal lies 354 meV per atom above another structure of this formula, a measured one (COD 1528678) in space group C2/c."]}, "run_times": {"this_property": ["r²SCAN DFPT Γ-point phonons, permittivity and Born charges with their ground state (7 atoms, 192 k-points, further k-points of its own for the field's response): 3.1 min on 4 vCPUs (AMD EPYC 7571).", "r²SCAN DFPT Γ-point phonons with their ground state (7 atoms, 720 k-points): 5 s on one H100 GPU.", "r²SCAN DFPT Raman tensors and χ⁽²⁾ with their ground state (7 atoms, 144 k-points, further k-points of its own for the field's response): 32 s on 16 vCPUs (AMD EPYC).", "Together these used 21 vCPU-minutes and 5 s of an H100."]}}